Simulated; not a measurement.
{"formula": "Ti2(SO4)3", "space_group": "P-1", "property": "magnetic ordering temperature, exchange couplings and magnons", "method": {"name": "r²SCAN+U (U = 1.4 eV on Ti) fit to collinear orders' energies, with a classical Monte Carlo", "program": "The DFT code and UppASD 6.0.2", "known_error": "On oxides and fluorides with a U it was mostly too low, and came within a quarter of the measured ordering temperature for 7 of 9 in our first test but only 1 of 11 in a second, where it gave 0.1 to 2 times the measured one, and it was far too high for a ferromagnetic iodide."}, "notes": ["These values belong to the calculated collinear order, which may well not be the real one, and another order would have others.", "The couplings are from the energies of collinear orders, with the relaxed crystal held. 26 runs were made, in cells of up to 68 atoms. The k-meshes have 12 to 27 points.", "The Curie–Weiss temperature is much rougher than an ordering temperature, and can have the wrong sign where couplings compete.", "A coupling's neighbours are the number of such pairs that an atom of its first site has, on average.", "With the same couplings, quantum spins S would have mean-field and Curie–Weiss temperatures (S + 1)/S times as large as these classical ones.", "With a U the couplings and magnons may still be too strong. Classical spins order too low, which can hide that in the temperature.", "An element's sites are numbered as they come in the structure.", "The remaining notes are on the crystal's structure and ground state.", "r²SCAN+U can choose the wrong magnetic order, or give one to a crystal that really has none.", "A U can give moments to a compound with one d electron that really has none, as it does the metal SrVO₃, and VO₂, whose ions really pair.", "With a U, an order of the d orbitals can distort a crystal far more than it really does."], "caution": "The crystal's structure or ground state is in some doubt; see the notes after the results.", "structure": {"cell": {"a": 8.4, "b": 8.406, "c": 8.924, "alpha": 62.94, "beta": 62.1, "gamma": 60.76}, "sites": [["Ti", "2i", 0.1438, 0.1425, 0.068], ["Ti", "2i", 0.3526, 0.3543, 0.4474], ["S", "2i", 0.0325, 0.4677, 0.2471], ["S", "2i", 0.2524, 0.9631, 0.7497], ["S", "2i", 0.4512, 0.7551, 0.2557], ["O", "2i", 0.02, 0.62, 0.0794], ["O", "2i", 0.1136, 0.2809, 0.2156], ["O", "2i", 0.1171, 0.893, 0.762], ["O", "2i", 0.1598, 0.4769, 0.3101], ["O", "2i", 0.1601, 0.5143, 0.6202], ["O", "2i", 0.2042, 0.9848, 0.9234], ["O", "2i", 0.2339, 0.1514, 0.6142], ["O", "2i", 0.2622, 0.8891, 0.2363], ["O", "2i", 0.3949, 0.2007, 0.907], ["O", "2i", 0.4511, 0.83, 0.7054], ["O", "2i", 0.465, 0.7685, 0.4083], ["O", "2i", 0.4657, 0.5593, 0.2892]], "relaxed_in": "r²SCAN+U (U = 1.4 eV on Ti)", "starting_structure": "a calculated one from the Materials Project"}, "values": {"curie_temperature_K": 4.0, "mean_field_temperature_K": 5.6, "curie_weiss_temperature_K": 5.6, "model_keeps_the_order": true, "magnon_bandwidth_meV": 4.8, "spin_wave_stiffness_meV_Å2": 11, "exchange_stiffness_pJ_per_m": 0.04, "mean_spins_with_what_they_induce_μB": {"Ti1": 1.0, "Ti2": 1.0}, "chief_couplings": [{"pair": "Ti1–Ti2", "distance_Å": 4.68, "neighbours": 1, "J_meV": 0.29}, {"pair": "Ti1–Ti2", "distance_Å": 5.63, "neighbours": 1, "J_meV": 0.16}, {"pair": "Ti1–Ti2", "distance_Å": 5.63, "neighbours": 1, "J_meV": 0.1}, {"pair": "Ti1–Ti2", "distance_Å": 5.68, "neighbours": 1, "J_meV": 0.07}, {"pair": "Ti1–Ti2", "distance_Å": 6.04, "neighbours": 1, "J_meV": 0.09}, {"pair": "Ti1–Ti2", "distance_Å": 6.1, "neighbours": 1, "J_meV": 0.21}, {"pair": "Ti1–Ti2", "distance_Å": 6.12, "neighbours": 1, "J_meV": 0.01}, {"pair": "Ti1–Ti2", "distance_Å": 6.2, "neighbours": 1, "J_meV": 0.16}, {"pair": "Ti1–Ti2", "distance_Å": 6.2, "neighbours": 1, "J_meV": 0.01}, {"pair": "Ti1–Ti2", "distance_Å": 6.28, "neighbours": 1, "J_meV": 0.0}, {"pair": "Ti2–Ti2", "distance_Å": 4.82, "neighbours": 1, "J_meV": 0.32}, {"pair": "Ti2–Ti2", "distance_Å": 4.97, "neighbours": 1, "J_meV": 0.26}, {"pair": "Ti2–Ti2", "distance_Å": 5.02, "neighbours": 1, "J_meV": -0.14}, {"pair": "Ti1–Ti1", "distance_Å": 4.91, "neighbours": 1, "J_meV": 0.19}, {"pair": "Ti1–Ti1", "distance_Å": 4.99, "neighbours": 1, "J_meV": 0.05}, {"pair": "Ti1–Ti1", "distance_Å": 5.04, "neighbours": 1, "J_meV": 0.02}]}, "ground_state": {"method": "r²SCAN+U", "program": "dft", "energy_above_hull_meV_per_atom": 9, "magnetic_order": "ferromagnetic", "kind_of_order_is_decided_in_this_method": false}, "notes_on_the_results": {"notes": ["They are fitted to E = −Σ J e·e over pairs of unit vectors, so a positive J favours parallel spins. There are 16 couplings, out to 6.3 Å, which take in those of longer bonds. The fit misses the energies by 0.00 meV per spin, where those energies span 1.1 meV per spin.", "All of one atom's couplings add up to: Ti1 +1.35, Ti2 +1.54 meV.", "In the model this order is stable against every small turn, so no spiral, canting or other order lies lower.", "The magnons are from linear spin-wave theory without anisotropy. Their stiffness is the geometric mean of three principal values that run from 4.5 to 23 meV Å².", "The remaining notes are on the crystal's structure and ground state.", "The crystal's relaxation began in space group R-3 with 34 atoms in the primitive cell, and didn't keep that symmetry.", "The magnetic order is undecided, since the lowest states are too close to rank with confidence.", "The gap depends on the order: in r²SCAN+U and on the same k-points, another state, with opposed spins and no net moment, has a gap that is 0.07 eV wider."]}, "run_times": {"this_property": ["r²SCAN+U single point, 26 runs (spin-polarised): from 17 s to 53 s (both of those: 34 atoms, 3×3×3 k-mesh) on 16 vCPUs (AMD EPYC), summing to 11 min.", "UppASD, classical Heisenberg Monte Carlo temperature scan with the model's ground state and spin waves (4 spins and 26 couplings per cell, supercells of some thousands of spins): 24 s on 16 vCPUs (AMD EPYC).", "Together these used 3.1 vCPU-hours."]}}